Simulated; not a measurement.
{"formula": "Cu2NiPS4", "space_group": "I-4", "property": "orbital make-up of the electronic states", "method": {"name": "r²SCAN, with Löwdin's projections of the states", "program": "our DFT code", "known_error": "In our tests on 61 crystals, our DFT code and VASP agreed within 0.05 eV on a centre and 1 point on a share nine times in ten, but another choice of orbitals often changes a share by 10 to 60% of itself, and typically moves a centre by 0.1 eV, or by 0.3 for an early metal's d and 0.7 for a metal's p."}, "notes": ["Our DFT code projects the states on free atoms' orbitals, made orthogonal by Löwdin's method, and our own script averages over energy, so counts and shares are approximate.", "A shell's centre is the mean energy of the middle 80% of its filled states, over all its element's atoms, and its marks are the means around their 10% and 90% points. Its count includes its share of the bonds, so a formally empty shell has one too.", "Energies are from the valence-band top, and states are counted down to −12 eV, or −17 for P 3p and S 3p. A shell may have gaps between its marks, so its centre is a mean and needn't be a level. Weight in a distant band can pull a mark far out, and the centre too.", "The shares of the highest filled and the lowest empty state are means over any states that are degenerate with them. Those within 0.3 eV can differ, since a flatter band nearby can outweigh that state.", "The rest of the states lies in shells that aren't named, such as most elements' outer s, or in no orbital, as between the atoms. Most metals' empty p shells aren't projected on, so their neighbours' counts and shares take in part of that weight.", "The remaining notes are on the crystal's structure and ground state.", "r²SCAN can choose the wrong magnetic order, or give one to a crystal that really has none."], "caution": "The crystal's structure or ground state is in some doubt; see the notes after the results.", "values": {"filled_shells": {"Cu 3d": {"electrons_per_atom": 9.7, "centre_eV": -2.59, "lower_mark_eV": -4.6, "upper_mark_eV": -1.4}, "Ni 3d": {"electrons_per_atom": 8.8, "centre_eV": -1.94, "lower_mark_eV": -4.5, "upper_mark_eV": -0.6}, "P 3p": {"electrons_per_atom": 2.9, "centre_eV": null, "lower_mark_eV": null, "upper_mark_eV": -2.9}, "S 3p": {"electrons_per_atom": 4.6, "centre_eV": -5.02, "lower_mark_eV": -7.7, "upper_mark_eV": -1.3}}, "shares_within_0.3_eV_of_the_valence_band_top_percent": {"Ni 3d": 41, "S 3p": 34, "Cu 3d": 17, "P 3p": 2, "the rest": 6}, "shares_within_0.3_eV_of_the_conduction_band_bottom_percent": {"Ni 3d": 58, "S 3p": 22, "Cu 3d": 6, "P 3p": 3, "the rest": 11}, "shares_of_the_highest_filled_state_percent": {"S 3p": 39, "Ni 3d": 37, "Cu 3d": 18, "the rest": 5}, "shares_of_the_lowest_empty_state_percent": {"Ni 3d": 44, "S 3p": 28, "Cu 3d": 8, "P 3p": 4, "the rest": 16}}, "structure": {"cell": {"a": 5.133, "c": 10.296}, "sites": [["Cu", "2a", 0, 0, 0], ["Cu", "2c", 0, 0.5, 0.25], ["Ni", "2b", 0, 0, 0.5], ["P", "2d", 0, 0.5, 0.75], ["S", "8g", 0.2298, 0.2611, 0.629]], "relaxed_in": "r²SCAN", "starting_structure": "a calculated one from the Alexandria database"}, "ground_state": {"method": "r²SCAN", "program": "our DFT code", "energy_above_hull_meV_per_atom": 82, "magnetic_order": "antiferromagnetic"}, "notes_on_the_results": {"notes": ["Part of P 3p lies far down, among the s bands, which pull its lower mark down to −15.0 eV, and can pull its centre too, which comes out at −8.59 eV, so neither is given as a value.", "The remaining notes are on the crystal's structure and ground state.", "In its magnetic order, a distortion strains the crystal by up to 2.8% and shifts atoms by up to 0.04 Å, which is averaged out in the structure that is given.", "Calculated moments can open a gap as narrow as this crystal's in one that is really a metal, as r²SCAN's do in TaSe₂, though a real gap may also be wider."]}, "run_times": {"this_property": ["Our DFT code, r²SCAN single point with density of states (16 atoms, 100 k-points, 800-point k-mesh for the density of states, spin-polarised): 2.5 min on 16 vCPUs (Intel Xeon)."]}}